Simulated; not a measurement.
{"what": "Decomposition of CH3C(CH3)2CH3 in the gas", "formula": "C5H12", "about": "The first step by which one uncharged molecule falls into two, in the gas, which competes with atomic layer deposition. Routes of several steps, chains of radicals, reactions between molecules and those on surfaces weren't searched, and any of them can be far faster. The molecule is a precursor, a co-reactant or a possible by-product of a cycle that deposits a conductor, and may never have been made. Formulas show which atoms are joined, and no multiple bonds.", "method": {"program": "The DFT code, in Gaussian basis sets, with all electrons and scalar relativity (X2C), but for the values that are marked as in plane waves.", "search": "The learned potential OrbMol-v2 searched each species' shapes, conformers and spins. It also ranked the breaking of every bond outside a ring, and the usual eliminations, in which an atom or group moves through a ring of up to six to another that then leaves. It sought the saddles of up to six with low products. DFT followed the loss of each ligand from a metal, and what the potential found likeliest of the rest. Retro-ene steps, those that break two bonds of a ring, and most within one alkyl group weren't searched.", "structures": "The lowest few forms of each low spin, and the saddles, were relaxed in PBE0-D3(BJ), which also gave the harmonic vibrations. That used x2c-TZVPPall on C and H, and the energies' basis on other atoms.", "energies": "Single points on those structures, each with a search for lower electronic states, in x2c-TZVPPall (quadruple zeta from K on) with added diffuse functions, and with no counterpoise correction. Open shells are unrestricted, and so is a singlet where that lowers it. Each species has the spin that is lowest in ωB97M-V, which is the main method, and a saddle has the molecule's. ωB97M(2) is a double hybrid, which can fail badly for a partly filled d shell.", "CCSD(T)": "On restricted Hartree–Fock orbitals, in x2c-TZVPPall, plus MP2's change on going to x2c-QZVPPall with added diffuse functions. Hf to Hg instead have cc-pwCVTZ-PP and cc-pwCVQZ-PP, with core potentials. The valence is correlated, with any shells just under it. It isn't extrapolated to a complete basis.", "plane_waves": "Four functionals that are used on metals' surfaces are shown for comparison, and enter no rate. They are PAW single points on the same structures and spins, with 10 Å or more between periodic images, and cutoffs centred on 510 or 570 eV. RPBE has no dispersion, and optB88-vdW is close kin to rev-vdW-DF2, so their agreement shows little.", "thermal_terms": "An ideal gas of rigid rotors with unscaled harmonic vibrations, in one conformer. The entropy of modes under about 100 cm⁻¹ is damped by Grimme's formula. All the methods share these terms, and the spin–orbit shift.", "charges_and_bond_orders": "Intrinsic charges come from the DFT code's own form of intrinsic atomic orbitals, and bond orders are Wiberg–Mayer indices in similar orbitals.", "rates": "A channel with a saddle has transition-state theory's rate, with no tunnelling. One without is a rough ceiling, as no path was calculated: the equilibrium constant, times the rate at which its products would rejoin at every collision of hard spheres 5 Å across. That ceiling and kT/h cap every channel. A barrier to rejoining, a change of spin or the need to line up can make the real rate lower by powers of ten. Each is then slowed to 100 Pa of N2 by Lindemann and Hinshelwood's formula, with strong collisions and harmonic states. They're forward rates alone, and an error of 10 kJ/mol changes one 8-fold at 300 °C. The shared entropies' error can be tenfold too, and isn't in the spread."}, "check_against_measurements": "On 36 measured main-group bond enthalpies (nearly all to H, halogens or alkyls, and none of them to Ga or In), ωB97M-V is off by a mean of 10 kJ/mol (3.1%), and passes the marks that were set beforehand. Against 5 measured rates of silanes' and aluminium alkyls' eliminations at high pressure, the rates were off by a mean factor of 18.1 in ωB97M-V, 19.8 in PBE0-D3(BJ) and 86.0 in r²SCAN-D4. As free-energy barriers, in ωB97M-V, 8 differences between them of over 0.2 eV (0.68 on average) were 29% off, and 100% had the right sign. So ωB97M-V missed our pass mark (tenfold, with differences under 50% off and 85% right in sign). No transition metal's rate was checked, nor the slowing at low pressure.", "searched": {"starts_of_the_molecule": 16, "channels_ranked_by_the_learned_potential": 2, "saddles_sought": 0, "saddles_that_it_found": 0}, "channels": [{"reaction": "CH3C(CH3)2CH3 → CH3C(CH3)CH3 + CH3", "how": "a covalent bond breaks", "products_less_the_molecule": {"enthalpy_at_298_K_kJ_per_mol": {"ωB97M-V": 364.2, "PBE0-D3(BJ)": 345.6, "r²SCAN-D4": 320.9, "ωB97M(2)": 372.4, "CCSD(T)": 365.2}, "agreement": "They agree on its sign, and span 52 kJ/mol, or 14% of ωB97M-V's.", "the_same_in_plane_waves": {"rev-vdW-DF2": 349.4, "r²SCAN+rVV10": 323.2, "optB88-vdW": 342.0, "RPBE": 303.1}, "PBE0-D3(BJ)_entropy_at_298_K_and_1_bar_J_per_mol_K": 203}, "ceiling_on_the_forward_rate_at_300_°C": {"log10_per_s_in_100_Pa_of_N2": {"ωB97M-V": -12.6, "PBE0-D3(BJ)": -10.9, "r²SCAN-D4": -8.6, "ωB97M(2)": -13.3, "CCSD(T)": -12.7}, "in_ωB97M-V": {"at_high_pressure": {"log10_per_s": -12.6, "Arrhenius_energy_kJ_per_mol": 363, "log10_of_the_prefactor_per_s": 20.5}, "log10_of_the_share_of_10_Pa_of_this_reactant_that_this_step_alone_would_split_at_equilibrium": -9.3}}}, {"reaction": "CH3C(CH3)2CH3 → CH3C(CH2)(CH3)CH3 + H", "how": "a covalent bond breaks", "products_less_the_molecule": {"enthalpy_at_298_K_kJ_per_mol": {"ωB97M-V": 429.0, "PBE0-D3(BJ)": 413.7, "r²SCAN-D4": 407.2, "ωB97M(2)": 431.3, "CCSD(T)": 427.9}, "agreement": "They agree on its sign, and span 24 kJ/mol, or 6% of ωB97M-V's.", "the_same_in_plane_waves": {"rev-vdW-DF2": 425.3, "r²SCAN+rVV10": 407.2, "optB88-vdW": 420.8, "RPBE": 400.1}, "PBE0-D3(BJ)_entropy_at_298_K_and_1_bar_J_per_mol_K": 149}, "ceiling_on_the_forward_rate_at_300_°C": {"log10_per_s_in_100_Pa_of_N2": {"ωB97M-V": -20.6, "PBE0-D3(BJ)": -19.2, "r²SCAN-D4": -18.6, "ωB97M(2)": -20.8, "CCSD(T)": -20.5}, "in_ωB97M-V": {"at_high_pressure": {"log10_per_s": -20.6, "Arrhenius_energy_kJ_per_mol": 432, "log10_of_the_prefactor_per_s": 18.7}, "log10_of_the_share_of_10_Pa_of_this_reactant_that_this_step_alone_would_split_at_equilibrium": -13.6}}}], "these_channels_together": {"conditions": "10 Pa of the vapour in 100 Pa of N2. In ωB97M-V at 300 °C the fastest is CH3C(CH3)2CH3 → CH3C(CH3)CH3 + CH3, which has only a ceiling. It's for single molecules, with no oligomer counted.", "fastest_of_them_at_300_°C": "the same in every method", "log10_of_the_ceiling_on_the_forward_rate_per_s": {"100 °C": {"ωB97M-V": -30.3, "PBE0-D3(BJ)": -27.7, "r²SCAN-D4": -24.2, "ωB97M(2)": -31.5, "CCSD(T)": -30.5}, "200 °C": {"ωB97M-V": -19.6, "PBE0-D3(BJ)": -17.5, "r²SCAN-D4": -14.8, "ωB97M(2)": -20.5, "CCSD(T)": -19.7}, "300 °C": {"ωB97M-V": -12.6, "PBE0-D3(BJ)": -10.9, "r²SCAN-D4": -8.6, "ωB97M(2)": -13.3, "CCSD(T)": -12.7}, "400 °C": {"ωB97M-V": -7.7, "PBE0-D3(BJ)": -6.2, "r²SCAN-D4": -4.3, "ωB97M(2)": -8.3, "CCSD(T)": -7.7}}, "spread_across_methods_in_powers_of_ten": {"100 °C": 7.2, "200 °C": 5.7, "300 °C": 4.7, "400 °C": 4.0}, "°C_at_which_the_ceiling_on_the_forward_rate_reaches_0.01_per_s": {"ωB97M-V": 570, "PBE0-D3(BJ)": 525, "r²SCAN-D4": 470, "ωB97M(2)": 590, "CCSD(T)": 575}, "°C_at_which_CH3C(CH3)2CH3 → CH3C(CH3)CH3 + CH3_alone_would_split_1%_of_10_Pa_of_its_reactant_at_equilibrium": {"ωB97M-V": 750, "PBE0-D3(BJ)": 695, "r²SCAN-D4": 630, "ωB97M(2)": 770, "CCSD(T)": 750}}, "species": [{"species": "CH3C(CH3)2CH3", "spin_in_ωB97M-V": "singlet", "in_PBE0-D3(BJ)": {"bond_lengths_Å": {"C–H": [1.09], "C–C": [1.53]}, "dipole_moment_D": 0.0, "highest_filled_level_eV": -8.99, "orbital_gap_eV": 8.8, "zero_point_energy_kJ_per_mol": 418.2, "entropy_at_298_K_J_per_mol_K": 305, "atoms_Å": "C 0.000 0.000 0.000; H 0.592 -0.857 0.330; H 0.685 0.833 -0.176; H -0.667 0.282 0.818; C -0.791 -0.334 -1.261; C -1.603 0.884 -1.690; H -2.304 1.184 -0.906; H -0.951 1.735 -1.901; H -2.181 0.672 -2.593; C 0.172 -0.722 -2.378; H 0.861 0.096 -2.603; H 0.768 -1.594 -2.097; H -0.369 -0.967 -3.295; C -1.734 -1.499 -0.975; H -2.437 -1.248 -0.177; H -1.177 -2.387 -0.665; H -2.315 -1.761 -1.864"}}, {"species": "CH3", "spin_in_ωB97M-V": "doublet", "in_PBE0-D3(BJ)": {"bond_lengths_Å": {"C–H": [1.08]}, "atoms_Å": "C 0.000 0.000 0.000; H 0.208 0.568 0.894; H -0.318 -1.029 0.076; H 0.110 0.460 -0.970"}}, {"species": "CH3C(CH3)CH3", "spin_in_ωB97M-V": "doublet", "in_PBE0-D3(BJ)": {"bond_lengths_Å": {"C–H": [1.09, 1.1], "C–C": [1.49]}, "atoms_Å": "C 0.000 0.000 0.000; H -0.003 -0.245 1.065; H 0.578 0.934 -0.104; H 0.562 -0.774 -0.530; C -1.377 0.144 -0.535; C -2.396 0.835 0.294; H -2.284 1.932 0.247; H -3.411 0.612 -0.042; H -2.314 0.560 1.349; C -1.582 0.074 -2.004; H -1.312 1.023 -2.499; H -0.964 -0.702 -2.463; H -2.626 -0.122 -2.259"}}, {"species": "CH3C(CH2)(CH3)CH3", "spin_in_ωB97M-V": "doublet", "in_PBE0-D3(BJ)": {"bond_lengths_Å": {"C–H": [1.08, 1.09], "C–C": [1.49, 1.53, 1.54]}, "atoms_Å": "C 0.000 0.000 0.000; H -0.977 -0.174 0.435; H 0.045 0.399 -1.006; C 1.228 -0.071 0.842; C 1.065 -1.149 1.913; H 0.201 -0.941 2.548; H 0.921 -2.132 1.458; H 1.950 -1.196 2.552; C 1.449 1.286 1.529; H 0.601 1.544 2.166; H 2.348 1.254 2.153; H 1.574 2.081 0.792; C 2.441 -0.390 -0.031; H 2.325 -1.357 -0.524; H 3.353 -0.421 0.571; H 2.575 0.370 -0.805"}}, {"species": "H", "spin_in_ωB97M-V": "doublet"}], "relaxed_again_in_plane_waves": {"method": "From the same search, relaxed in rev-vdW-DF2 with the spin held, and with vibrations by finite differences. Its entropy is harmonic, at 1 bar, with softer modes raised to 50 cm⁻¹.", "species": [{"species": "CH3C(CH3)2CH3", "in_rev-vdW-DF2": {"spin": "singlet", "entropy_at_298_K_J_per_mol_K": 307, "wavenumbers_cm⁻¹_(imaginary_as_negative)": "203 272 273 273 324 324 406 406 406 722 909 909 909 929 929 930 1052 1052 1235 1235 1235 1348 1348 1349 1388 1430 1430 1430 1439 1439 1466 1466 1466 2927 2927 2927 2937 2994 2994 2994 2995 2995 3001 3001 3001"}}]}, "run_times": ["search over shapes, conformers and spins, with the learned potential OrbMol-v2, 4 runs (4 to 17 atoms): 16 to 39 s each on 4 vCPUs (AMD EPYC, Intel Xeon).", "rev-vdW-DF2 relaxations and vibrations in plane waves, in the DFT code (17 atoms): 837 s on 8 vCPUs (AMD EPYC).", "single points in four functionals in plane waves, in the DFT code, 6 runs (1 to 17 atoms): 67 to 91 s each on 8 vCPUs (AMD EPYC).", "PBE0-D3(BJ) relaxations and vibrations, in the DFT code, 5 runs (1 to 17 atoms): 3 to 106 s each on 4 vCPUs (AMD EPYC).", "single points in four functionals, with PBE0's charges and bond orders, in the DFT code, 5 runs (1 to 17 atoms): 4 to 57 s each on 4 vCPUs (AMD EPYC).", "survey of the ways to fall apart, with the learned potential OrbMol-v2 (17 atoms): 37 s on 4 vCPUs (Intel Xeon).", "CCSD(T) in a triple-zeta basis, and MP2 in a quadruple-zeta one, in the DFT code, 2 runs (16 to 17 atoms): 36 to 196 s each on 16 vCPUs (AMD EPYC).", "CCSD(T) in a triple-zeta basis, and MP2 in a quadruple-zeta one, in the DFT code, 2 runs (1 to 4 atoms): 2 to 4 s each on 4 vCPUs (AMD EPYC).", "CCSD(T) in a triple-zeta basis, and MP2 in a quadruple-zeta one, in the DFT code (13 atoms): 74 s on 8 vCPUs (AMD EPYC)."]}